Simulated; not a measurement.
{"formula": "Sr2Pd3AgGa4", "space_group": "P-4m2", "property": "Bader charges", "method": {"name": "r²SCAN, with Bader's analysis of the density", "program": "our DFT code", "known_error": "In our tests on over 100 crystals, our DFT code's and VASP's mean charges of an element differed by 0.01 e in the median, and by about 0.3 e at most, in perchlorates, where our DFT code's match a calculation with all the electrons."}, "notes": ["Sites are numbered by element in the order of the structure's list, and are given only where an element's atoms differ by 0.05 e or more.", "A Bader charge is not an oxidation state: in a salt it's usually smaller, and in an alloy it also counts how the atoms share the space.", "Our own script averages the atoms' charges, and gives any maximum of the density on a bond between two like atoms of a non-metal or metalloid to those atoms.", "Electrons between the atoms, as in an electride, count as an atom's unless the density has a maximum there."], "structure": {"cell": {"a": 4.494, "c": 10.088}, "sites": [["Sr", "2g", 0, 0.5, 0.2499], ["Pd", "1a", 0, 0, 0], ["Pd", "2g", 0, 0.5, 0.6232], ["Ag", "1b", 0.5, 0.5, 0], ["Ga", "1c", 0.5, 0.5, 0.5], ["Ga", "1d", 0, 0, 0.5], ["Ga", "2g", 0, 0.5, 0.8734]], "relaxed_in": "r²SCAN", "starting_structure": "a calculated one from the Alexandria database"}, "values": {"mean_charges_e": {"Sr": 1.42, "Pd": -0.96, "Ag": -0.51, "Ga": 0.14}, "charges_of_unlike_sites_e": {"Pd1": -0.8, "Pd2": -1.05, "Ga1": 0.18, "Ga2": 0.18, "Ga3": 0.1}, "mean_basin_volumes_Å3": {"Sr": 18.7, "Pd": 24.2, "Ag": 22.0, "Ga": 18.0}}, "ground_state": {"method": "r²SCAN", "program": "our DFT code", "energy_above_hull_meV_per_atom": 37, "magnetic_order": "none"}, "run_times": {"this_property": ["Our DFT code, r²SCAN single point with Bader charges (10 atoms, 432 k-points): 37 s on 4 vCPUs (AMD EPYC)."]}}